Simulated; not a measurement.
{"formula": "W2Fe5SiB2", "space_group": "P4/mbm", "property": "vacancy", "of": {"defect": "W vacancy", "charge": 0}, "method": {"name": "r²SCAN supercell, relaxed in a fixed cell", "program": "dft", "known_error": "In 25 pure metals the vacancy's energy was 0.3 eV from the measured one on average and up to 1.1 eV off; no alloy or metallic compound was checked, and of magnetic compounds only two oxides, whose O vacancies were 0.3 and 0.9 eV too high."}, "notes": ["It is in an antiferromagnetic supercell of 80 atoms that repeats every 10.2 Å.", "In the compound the chemical potential of W is at most its element's, and wherever it is lower, the vacancy costs less by as much.", "The values leave out spin–orbit coupling.", "The remaining notes are on the crystal's structure and ground state.", "r²SCAN puts the magnetic metals Cr, Fe and Co too low in energy beside many of their compounds, so one that has been made can seem unstable, most of all where that element is among its competing phases.", "r²SCAN can give a metal moments that are too large, or that the real one lacks, and can choose the wrong order."], "values": {"formation_energy_with_its_atom_put_in_its_element_eV": 2.83, "the_same_with_no_atom_moved_eV": 3.14, "element_as": "bcc W (space group Im-3m)", "change_of_net_moment_muB": 0.0}, "structure": {"cell": {"a": 8.624, "c": 2.764}, "sites": [["W", "4g", 0.1781, 0.6781, 0], ["Fe", "2c", 0, 0.5, 0.5], ["Fe", "8j", 0.0627, 0.213, 0.5], ["Si", "2a", 0, 0, 0], ["B", "4g", 0.3769, 0.8769, 0]], "relaxed_in": "r²SCAN", "starting_structure": "a calculated one from the Alexandria database"}, "ground_state": {"method": "r²SCAN", "program": "dft", "energy_above_hull_meV_per_atom": 121, "magnetic_order": "antiferromagnetic"}, "notes_on_the_results": {"notes": ["Relaxing moves the nearest atoms: 3 B by 0.02 Å inwards on average; 10 Fe by 0.01 Å outwards on average; 2 W by 0.09 Å inwards.", "A learned potential (PET-OMat) gave DFT its first guess, and found no other low minimum by pushing the atoms around this vacancy."]}, "run_times": {"this_property": ["The learned potential PET-OMat, relaxations of a supercell with a vacancy (79 atoms, 1 defect position): 39 s on 16 vCPUs (AMD EPYC).", "r²SCAN relaxation in a fixed cell, 2 runs (3×3×3 k-mesh, spin-polarised): 4.6 min (80 atoms, 4 steps) and 9.1 min (79 atoms, 5 steps) on 16 vCPUs (Intel Xeon).", "r²SCAN single point, 4 runs (spin-polarised): from 31 s (40 atoms, 54 k-points) to 18 min (79 atoms, 192 k-points) on 16 vCPUs (Intel Xeon), summing to 24 min.", "Together these used 10 vCPU-hours.", "Its runs, timed or not, include those on the perfect crystal, but not any shared ones behind its element's energy."]}}